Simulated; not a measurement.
{"material": "amorphous Hf₀.₇Zr₀.₃O₁.₄₅N₀.₃₆ on GaN", "family": "amorphous insulators on GaN and silicon carbide", "design": {"channel": "GaN", "host": "Hf", "guest": "Zr", "share": 0.3, "nitrogen": 0.2}, "what": "one cell of amorphous Hf₀.₇Zr₀.₃O₁.₄₅N₀.₃₆", "formula": "Hf26Zr11N14O53", "method": "Quenched from the melt with the learned potential PET-MAD, which also gave the vibrations, and relaxed with its cell in r²SCAN (our DFT code). The gap with vibrations is from one snapshot, so its difference from the gap at rest is noisy. A gap is at Γ. It passes over one filled level for every 20 anions, and up to as many empty ones that are spread over fewer than ten atoms. The optical permittivity is from r²SCAN in VASP.", "check_against_measurements": {"summary": "Barriers for holes were compared with 18 photoemission values from three groups, mostly of simple oxides on GaN. A change of insulator within one group's values was 0.63 eV off, against 1.03 eV for predicting no change, but among the metal oxides alone it was hardly better than predicting no change. Barriers for electrons failed the same check (1.6 eV off, no better than no change), and oxynitrides, the interface's own dipole and the other properties are unchecked.", "properties": {"barrier for holes": {"bar": "missed, with an error in a change of 0.63 eV, where 0.5 was allowed and predicting no change gives 1.03", "least_change_taken_as_resolved": "0.65 eV"}}, "failed": {"barrier for electrons": "an error in a change of 1.63 eV, against a bar of 0.50 and 1.60 for predicting no change"}}, "known_limit": "Against 12 measured cases on GaN and SiC, ten of this method's conduction edges were within about 0.8 eV, as often high as low. MgO's was about 3 eV too low, and that of an oxide of Al and Ti 1.5 eV too high. So a change in the barrier for electrons between insulators was no better than predicting none.", "caveats": ["By our own rule, a cell is partly crystallised if its cations' strongest Bragg peak is over half a perfect crystal's. Glassy ones have 0.15 to 0.4 of it, and some lie between.", "The hybrid's gaps of these glasses can miss those of real films by about 2 eV either way. Silica's is 9.9 eV against a measured 8.9 (Afanas'ev and Stesmans, 2000), and MgO's barriers on GaN are 2.3 eV for holes and 0.1 for electrons, against a measured 1.2 and 2.8 (Supardan and colleagues, 2019)."], "quench_ps": 13.8, "partly_crystallised": true, "density_g_cm3": 8.505, "optical_permittivity_zz": 5.165, "gap_ev": {"r2scan": 3.419, "hse06": 4.292, "dielectric_dependent_pbe0": 4.579, "dielectric_dependent_pbe0_with_vibrations": 4.534}, "cations": {"Hf": {"anions_around": 6.615, "median_bond_angstrom": 2.133}, "Zr": {"anions_around": 6.818, "median_bond_angstrom": 2.156}}, "largest_force_left_ev_angstrom": 0.045, "structure_from_learned_potential": {"lattice_angstrom": [[10.928, 0.0, 0.0], [0.0, 10.928, 0.0], [0.0, 0.0, 10.928]], "sites_fractional": [["N", 0.0801, 0.3045, 0.4263], ["O", 0.0575, 0.426, 0.2085], ["Hf", 0.4997, 0.6017, 0.0126], ["O", 0.0368, 0.2763, 0.9552], ["Hf", 0.4043, 0.9747, 0.8226], ["Zr", 0.99, 0.519, 0.7049], ["O", 0.2667, 0.9203, 0.208], ["O", 0.4087, 0.5781, 0.1699], ["Zr", 0.6822, 0.7743, 0.2573], ["O", 0.3419, 0.233, 0.5052], ["O", 0.0556, 0.8146, 0.4972], ["O", 0.3347, 0.7239, 0.3957], ["Hf", 0.534, 0.4851, 0.7079], ["O", 0.888, 0.3998, 0.5861], ["O", 0.1145, 0.8078, 0.7694], ["Hf", 0.7326, 0.4904, 0.4943], ["Hf", 0.0293, 0.455, 0.0059], ["N", 0.6932, 0.8596, 0.5984], ["Zr", 0.4459, 0.3013, 0.3092], ["O", 0.028, 0.0511, 0.9217], ["Hf", 0.1952, 0.7349, 0.917], ["O", 0.4026, 0.8433, 0.6874], ["Hf", 0.7427, 0.0089, 0.711], ["Hf", 0.5796, 0.7699, 0.7103], ["O", 0.5685, 0.1888, 0.3811], ["Zr", 0.4088, 0.0493, 0.143], ["O", 0.3458, 0.4568, 0.6835], ["O", 0.6208, 0.3677, 0.2333], ["Zr", 0.4142, 0.8616, 0.5022], ["O", 0.3146, 0.8661, 0.944], ["O", 0.6869, 0.2238, 0.9765], ["Zr", 0.2366, 0.3812, 0.5499], ["O", 0.7073, 0.5578, 0.6692], ["Hf", 0.1282, 0.9872, 0.096], ["O", 0.912, 0.6748, 0.7576], ["O", 0.7998, 0.0094, 0.899], ["Hf", 0.9756, 0.238, 0.6057], ["Hf", 0.6762, 0.1961, 0.1663], ["O", 0.2254, 0.416, 0.044], ["O", 0.2552, 0.0929, 0.0222], ["O", 0.9082, 0.5975, 0.0219], ["Hf", 0.178, 0.1387, 0.395], ["Hf", 0.1641, 0.1711, 0.8546], ["N", 0.4827, 0.4339, 0.9056], ["Hf", 0.9887, 0.714, 0.147], ["O", 0.5973, 0.3149, 0.7301], ["N", 0.1194, 0.2989, 0.7004], ["Hf", 0.0134, 0.5102, 0.3999], ["N", 0.7965, 0.8907, 0.3778], ["O", 0.8562, 0.3583, 0.112], ["N", 0.9184, 0.9301, 0.6775], ["N", 0.6156, 0.0159, 0.1933], ["Zr", 0.9394, 0.8656, 0.8622], ["Hf", 0.4659, 0.5753, 0.4127], ["O", 0.8849, 0.6184, 0.4949], ["O", 0.2457, 0.9502, 0.4734], ["N", 0.6415, 0.5973, 0.3474], ["O", 0.3227, 0.2579, 0.8719], ["O", 0.1372, 0.6227, 0.0676], ["Hf", 0.175, 0.8094, 0.3517], ["O", 0.8109, 0.8647, 0.1276], ["O", 0.1136, 0.5293, 0.5561], ["O", 0.8488, 0.4195, 0.351], ["Hf", 0.7782, 0.5974, 0.8789], ["Hf", 0.8715, 0.1877, 0.9309], ["N", 0.1065, 0.6416, 0.2988], ["O", 0.5787, 0.77, 0.086], ["O", 0.8654, 0.1762, 0.7444], ["O", 0.3263, 0.1559, 0.2796], ["O", 0.4894, 0.6582, 0.577], ["Hf", 0.6446, 0.0157, 0.412], ["N", 0.0548, 0.8318, 0.0093], ["Hf", 0.2953, 0.442, 0.871], ["Hf", 0.6601, 0.9182, 0.0012], ["O", 0.5484, 0.8508, 0.3709], ["Hf", 0.7506, 0.4929, 0.1962], ["N", 0.592, 0.9177, 0.8191], ["Hf", 0.5264, 0.2125, 0.579], ["O", 0.7758, 0.7803, 0.9086], ["O", 0.0318, 0.8741, 0.2441], ["O", 0.8053, 0.1564, 0.3244], ["Zr", 0.8616, 0.8017, 0.5357], ["O", 0.4755, 0.1317, 0.7426], ["O", 0.8911, 0.4431, 0.8503], ["Zr", 0.5166, 0.2485, 0.8954], ["O", 0.228, 0.0352, 0.7443], ["O", 0.4951, 0.0467, 0.9772], ["O", 0.8555, 0.1252, 0.1087], ["N", 0.3224, 0.4466, 0.3642], ["O", 0.0553, 0.0845, 0.5309], ["O", 0.6768, 0.5434, 0.0354], ["N", 0.5512, 0.4146, 0.5121], ["Hf", 0.1088, 0.9337, 0.631], ["O", 0.4814, 0.227, 0.1272], ["O", 0.8383, 0.6548, 0.2404], ["Hf", 0.2354, 0.521, 0.2006], ["O", 0.6949, 0.1213, 0.5712], ["O", 0.1209, 0.5344, 0.8459], ["N", 0.0624, 0.1089, 0.244], ["Zr", 0.8825, 0.993, 0.2457], ["O", 0.5866, 0.636, 0.8374], ["O", 0.3438, 0.6234, 0.9103], ["Zr", 0.9544, 0.2677, 0.2536], ["O", 0.4866, 0.0268, 0.517]]}, "structure_after_r2scan": {"lattice_angstrom": [[10.875, 0.005, -0.139], [0.005, 11.242, -0.003], [-0.139, -0.003, 10.682]], "sites_fractional": [["N", 0.0873, 0.2886, 0.4275], ["O", 0.0498, 0.4399, 0.2122], ["Hf", 0.4973, 0.6064, 0.0169], ["O", 0.032, 0.2792, 0.9611], ["Hf", 0.3995, 0.9776, 0.828], ["Zr", 0.9784, 0.5158, 0.6935], ["O", 0.2739, 0.9336, 0.2167], ["O", 0.4114, 0.5835, 0.1812], ["Zr", 0.6873, 0.7696, 0.2608], ["O", 0.3397, 0.2343, 0.5081], ["O", 0.0542, 0.8129, 0.4901], ["O", 0.3376, 0.7285, 0.3977], ["Hf", 0.5279, 0.4856, 0.7063], ["O", 0.8774, 0.3861, 0.5918], ["O", 0.1156, 0.8013, 0.7584], ["Hf", 0.7328, 0.4839, 0.4996], ["Hf", 0.0286, 0.4583, 0.9962], ["N", 0.6884, 0.8541, 0.6016], ["Zr", 0.4528, 0.3111, 0.3065], ["O", 0.0347, 0.0593, 0.9332], ["Hf", 0.1953, 0.7353, 0.9114], ["O", 0.4047, 0.8449, 0.6929], ["Hf", 0.7416, 0.0055, 0.7092], ["Hf", 0.5826, 0.7749, 0.727], ["O", 0.5693, 0.194, 0.3805], ["Zr", 0.4134, 0.0588, 0.1493], ["O", 0.3395, 0.4619, 0.6788], ["O", 0.6257, 0.3739, 0.2334], ["Zr", 0.4267, 0.8555, 0.5043], ["O", 0.3101, 0.8652, 0.9474], ["O", 0.6891, 0.2183, 0.9668], ["Zr", 0.2318, 0.3838, 0.5359], ["O", 0.7122, 0.5407, 0.6829], ["Hf", 0.1321, 0.9869, 0.0882], ["O", 0.9121, 0.6712, 0.7695], ["O", 0.8093, 0.9936, 0.8953], ["Hf", 0.9775, 0.2343, 0.6027], ["Hf", 0.6844, 0.2058, 0.1652], ["O", 0.222, 0.4212, 0.0442], ["O", 0.2623, 0.0921, 0.0194], ["O", 0.8954, 0.5838, 0.0409], ["Hf", 0.1898, 0.1308, 0.3965], ["Hf", 0.1628, 0.1766, 0.8561], ["N", 0.4807, 0.4353, 0.9059], ["Hf", 0.9893, 0.7182, 0.1409], ["O", 0.5841, 0.3152, 0.7249], ["N", 0.1163, 0.3007, 0.7029], ["Hf", 0.9997, 0.5474, 0.3829], ["N", 0.7968, 0.8965, 0.379], ["O", 0.8411, 0.3358, 0.1266], ["N", 0.9192, 0.9267, 0.6717], ["N", 0.616, 0.0239, 0.199], ["Zr", 0.9317, 0.8459, 0.8513], ["Hf", 0.4684, 0.5802, 0.4056], ["O", 0.8818, 0.615, 0.5209], ["O", 0.2496, 0.9471, 0.4799], ["N", 0.6493, 0.5994, 0.3428], ["O", 0.3199, 0.2642, 0.8759], ["O", 0.1296, 0.6232, 0.0558], ["Hf", 0.1809, 0.8179, 0.3494], ["O", 0.8142, 0.8524, 0.1309], ["O", 0.1026, 0.523, 0.543], ["O", 0.8537, 0.4256, 0.3584], ["Hf", 0.7711, 0.5912, 0.8786], ["Hf", 0.8765, 0.1746, 0.9338], ["N", 0.1176, 0.6552, 0.2878], ["O", 0.5806, 0.7736, 0.0854], ["O", 0.8725, 0.1649, 0.7443], ["O", 0.3283, 0.1724, 0.2747], ["O", 0.4992, 0.6628, 0.5761], ["Hf", 0.64, 0.017, 0.4018], ["N", 0.0535, 0.8316, 0.0004], ["Hf", 0.2923, 0.4426, 0.8666], ["Hf", 0.6636, 0.9245, 0.0069], ["O", 0.5542, 0.8476, 0.3656], ["Hf", 0.7603, 0.4912, 0.196], ["N", 0.5914, 0.9277, 0.8211], ["Hf", 0.5208, 0.206, 0.5798], ["O", 0.7592, 0.7722, 0.8962], ["O", 0.0369, 0.8784, 0.2357], ["O", 0.8183, 0.161, 0.3246], ["Zr", 0.8591, 0.8031, 0.5359], ["O", 0.4673, 0.1305, 0.7437], ["O", 0.8907, 0.4478, 0.8514], ["Zr", 0.5133, 0.2522, 0.8967], ["O", 0.2225, 0.0367, 0.7498], ["O", 0.4968, 0.0447, 0.9817], ["O", 0.8366, 0.098, 0.1003], ["N", 0.32, 0.4484, 0.3627], ["O", 0.059, 0.0816, 0.5323], ["O", 0.6712, 0.5452, 0.04], ["N", 0.5477, 0.4231, 0.5028], ["Hf", 0.1122, 0.9322, 0.6267], ["O", 0.4905, 0.2318, 0.1216], ["O", 0.8642, 0.6496, 0.2678], ["Hf", 0.2334, 0.5259, 0.1997], ["O", 0.6896, 0.1168, 0.5717], ["O", 0.117, 0.5302, 0.8359], ["N", 0.0647, 0.1092, 0.2409], ["Zr", 0.8885, 0.9955, 0.2476], ["O", 0.5776, 0.6298, 0.8368], ["O", 0.3398, 0.6209, 0.913], ["Zr", 0.9681, 0.2701, 0.2681], ["O", 0.4825, 0.0244, 0.5043]]}, "run_times": ["r²SCAN and HSE06 on the channel's crystal in our DFT code (4 atoms): 11 s on 16 vCPUs (Intel Xeon).", "melt, quench and vibrations of the glass with PET-MAD, 6 runs (104 atoms): 1,671 to 1,793 s each on 4 vCPUs (AMD EPYC).", "r²SCAN relaxation of the glass in our DFT code, 6 runs (104 atoms): 135 to 798 s each on 16 vCPUs (AMD EPYC, Intel Xeon).", "levels of the glass in our DFT code, once with HSE06 and twice with dielectric-dependent PBE0, 6 runs (104 atoms): 417 to 1,026 s each on 16 vCPUs (AMD EPYC, Intel Xeon).", "melt and quench of the insulator on the channel with PET-MAD, 10 runs (289 atoms): 794 to 3,330 s each on 16 vCPUs (AMD EPYC, Intel Xeon).", "r²SCAN relaxation of the stack in our DFT code, 10 runs (379 atoms): 607 to 1,836 s each on 16 vCPUs (AMD EPYC, Intel Xeon)."]}